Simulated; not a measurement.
{"property": "hyperfine couplings of a paramagnetic defect, as ESR and ENDOR would see them", "host": "wurtzite GaN", "formula": "GaN", "defect": "Mg on a site of Ga", "symbol": "Mg_Ga", "charge": 0, "spin_S": "1/2", "method": "Every coupling is calculated by DFT, and not measured, in the plane-wave PAW program VASP 6.6.1 (a patched build), with the tensors as in Szász, Hornos, Marsman and Gali (Phys. Rev. B 88, 075202). Each is under its method's name: the screened hybrid HSE06; DD-PBE0, an unscreened hybrid with a share of 1/ε∞ = 0.184 of exact exchange (with ε∞ from r²SCAN in our DFT code); the meta-GGA r²SCAN; or the GGA PBEsol. With less exact exchange a trapped carrier tends to spread further. The cell has 156 sites, on r²SCAN's lattice from our DFT code, with the Γ point alone, a cutoff of 405 eV and the PAW files Ga_d_GW, Mg_pv and N. The starting structure and the spin came from an earlier search over sites, shapes and spins, in r²SCAN and HSE06 in our DFT code. HSE06 relaxed it at that spin, aiming at forces under 0.05 eV/Å. Each method was then made self-consistent at that one structure and spin, from HSE06's orbitals. To show the one k-point's error, which is probably smaller in the hybrids, PBEsol was also run on a 2×2×2 Monkhorst–Pack mesh. The contact term includes VASP's perturbative term for the core's polarisation at N, which VASP finds with a GGA's potential in every method. It leaves out the frozen core's polarisation at Ga and Mg. The calculation is scalar-relativistic, with no spin–orbit coupling, and so has no g shift and no orbital term. It has no vibrations either. Nuclear spins, moments and abundances are from EasySpin's table, after Stone (IAEA INDC(NDS)-0658 and 0650).", "lab_check": "For nuclei other than transition-metal guests' own, the method passed its check against 73 measured couplings of 45 centres: HSE06's median error in a coupling's size was 7%, with 65 within 30%. DD-PBE0's was 7%, r²SCAN's 10% and PBEsol's 19%. HSE06's median error in 16 measured quadrupole couplings' sizes was 8%, and 58 of 71 centres had the point group of their source's model. Signs weren't checked, and many of the measured values were read from abstracts or from others' tables. Another 8 measured centres have no finished calculation.", "known_error": "In tests in HSE06 on a few centres, the largest coupling of the atom with the most spin changed by up to 7% in a cell twice as large (5 centres, in SiC, AlN, Si₃N₄ and HfO₂), by up to 3% with a higher cutoff and finer grids (9 centres), and by under 1% when relaxed further (10). In the first two of those tests, weaker couplings changed by up to 11% and 6%. All of those were at the Γ point. For five more centres in smaller cells of InGaZnO₄, In₂O₃ and ZnO, three of them at a mean-value point, the higher cutoff and finer grids changed none by over 4%. In narrower gaps the spin reaches further, and the errors are larger: for Se⁺ in Si, in PBEsol, 512 sites on a mesh changed the nearest Si's coupling by about 20%, and a weaker one by over a factor of two. Each PAW file was tested on a few small radicals or free ions, against all-electron X2C in PySCF in the same functional, with the coupling's operator by our own code. Each isotope below has VASP's error in a for the worst test with s-like spin, and for the worst with pure p or d spin, whose a comes from polarisation alone, where there was such a test. Those errors are percentages of the all-electron HSE06 value, and a positive one lies on the side away from zero. With p or d spin, much of r²SCAN's and PBEsol's difference from HSE06 in a is this error in the core's treatment, so b and the atoms' spins compare the functionals more fairly. The field gradients weren't tested in that way. Quadrupole couplings of B, Zn, Ga, Ge and In may be somewhat off. Searching 61 defects again, with three times the random moves, found a lower state at 7 of their 183 stable charges (4%).", "definitions": "Couplings are for H = S·A·I, with the state's whole spin S, and include the sign of the isotope's magnetic moment. The isotropic part a is the contact term. The axial part b is half of the dipolar principal value of largest size, so an axial tensor has a + 2b along its axis and a − b across it. At g = 2, 28.0 MHz splits a line by 1 mT. Vzz is the electric field gradient's principal value of largest size, and η is |Vxx − Vyy|/|Vzz|. In the methods other than HSE06, b and Vzz are from the principal values whose axes lie nearest to HSE06's. An atom's spin is the net spin, in electrons, of all the space that is nearer to it than to any other atom, so a vacancy's is shared among its neighbours. The parts by angular momentum are those within its PAW sphere, which misses much of a diffuse orbital and can take in some of a neighbour's. Places are in Å from the defect's middle. They and the axes are in the Cartesian frame of the primitive cell below. A small v is a vacancy.", "notes": ["In VASP its structure or its spin's place differs clearly from the start's, so it may not be the lowest state of this charge.", "In HSE06 40% of the net spin lies on the half of the cell's atoms that are furthest from the defect and from its main spins, so the cell is too small for this state, and its couplings would be quite different in a real crystal.", "In PBEsol and PBEsol on the mesh a level is partly filled, or a filled one lies above an empty one, so there the state isn't a gapped ground state at this spin."], "structure_in_HSE06": {"in_words": "One Mg lies on a 4-fold site of Ga, with 4 N at 2.03 to 2.05 Å.", "atoms_as_element_x_y_z_spin": ["Mg 0.00 0.00 0.00 0.00", "N -1.67 -0.96 -0.66 0.02", "N 0.01 1.94 -0.66 0.05", "N 1.68 -0.96 -0.66 0.05", "N 0.00 0.00 2.05 0.02"]}, "spin_on_all_atoms_by_element": {"HSE06": {"Ga": -0.08, "Mg": 0.0, "N": 1.08}, "DD-PBE0": {"Ga": -0.06, "Mg": 0.0, "N": 1.06}, "r²SCAN": {"Ga": -0.05, "Mg": 0.0, "N": 1.04}, "PBEsol": {"Ga": 0.01, "Mg": 0.0, "N": 0.99}, "PBEsol on the mesh": {"Ga": 0.01, "Mg": 0.0, "N": 0.99}}, "isotopes": {"²⁵Mg": {"I": "5/2", "γ/2π_MHz/T": -2.608, "Q_barn": 0.199, "natural_abundance_percent": 10.0, "tests_on_radicals": {"with s-like spin": {"all_electron_a_in_HSE06_MHz": -177, "VASP's_error_percent": {"HSE06": 0, "r²SCAN": -6, "PBEsol": 0}}, "VASP's_error_in_b_in_HSE06_percent": 1}}, "⁶⁹Ga": {"I": "3/2", "γ/2π_MHz/T": 10.248, "Q_barn": 0.171, "natural_abundance_percent": 60.108, "tests_on_radicals": {"with s-like spin": {"all_electron_a_in_HSE06_MHz": 1783, "VASP's_error_percent": {"HSE06": -1, "r²SCAN": -3, "PBEsol": 0}}, "with pure p spin": {"all_electron_a_in_HSE06_MHz": -310, "VASP's_error_percent": {"HSE06": 22, "r²SCAN": 31, "PBEsol": 5}}, "VASP's_error_in_b_in_HSE06_percent": -2}}, "¹⁴N": {"I": "1", "γ/2π_MHz/T": 3.078, "Q_barn": 0.02044, "natural_abundance_percent": 99.632, "tests_on_radicals": {"with s-like spin": {"all_electron_a_in_HSE06_MHz": 127, "VASP's_error_percent": {"HSE06": 2, "r²SCAN": 13, "PBEsol": 5}}, "with pure p spin": {"all_electron_a_in_HSE06_MHz": 26.2, "VASP's_error_percent": {"HSE06": 6, "r²SCAN": 67, "PBEsol": 22}}, "VASP's_error_in_b_in_HSE06_percent": 3}}}, "about_the_shells": "No symmetry was imposed on the runs. The approximate point group has those of the crystal's operations that keep the nearby atoms within 0.07 Å (0.2 Å in a flexible network, if its bonds match), and the main spins and their couplings within 15%, in HSE06 or on a mesh if one was run. Spins and tensors are averaged over it, since the supercell and its k-point often have less symmetry than the defect. Where they split like nuclei by more than that, the group found is too low. A shell is the nuclei of one element that lie about as far from the defect's middle and whose principal values match within about 5% of the largest, by symmetry or by chance. Its values are their mean, and its place, neighbours and axis are those of one of them. Only the defect's own atoms, those with the most spin and the most strongly coupled are given, and none that lies nearly as close to the defect's image in the next cell. The values are for one frozen structure, whose spin can be gathered on fewer atoms than ESR finds. A real centre that hops or tunnels between like distortions shows their average, and one on another of the host's sites may differ.", "approximate_point_group": "C1", "shells": [{"nucleus": "²⁵Mg", "count": 1, "role": "the defect's own", "place_Å": "0.00 0.00 0.00", "from_the_nearest_atom_with_the_most_spin_Å": 2.05, "neighbours": "4 N at 2.03 to 2.05 Å", "spin_on_each_atom": {"HSE06": 0.0, "DD-PBE0": 0.001, "r²SCAN": 0.001, "PBEsol": 0.002, "PBEsol on the mesh": 0.003}, "spin_in_its_sphere_in_HSE06": {"s": -0.001, "d": 0.001}, "isotropic_a_MHz": {"HSE06": 2.27, "DD-PBE0": 1.94, "r²SCAN": 1.3, "PBEsol": 0.99, "PBEsol on the mesh": 1.19}, "axial_b_MHz": {"HSE06": -0.18, "DD-PBE0": -0.18, "r²SCAN": -0.15, "PBEsol": -0.11, "PBEsol on the mesh": -0.08}, "principal_values_in_HSE06_MHz": [2.46, 2.44, 1.9], "axis_of_b_in_HSE06": "-0.43 0.90 0.05", "quadrupole_coupling_eQVzz/h_MHz": {"HSE06": -1.28, "DD-PBE0": -1.26, "r²SCAN": -1.22, "PBEsol": -0.97, "PBEsol on the mesh": -0.81}, "η_in_HSE06": 0.23}, {"nucleus": "⁶⁹Ga", "count": 2, "place_Å": "1.61 -2.75 0.00", "from_the_nearest_atom_with_the_most_spin_Å": 1.91, "neighbours": "4 N at 1.91 to 1.96 Å", "spin_on_each_atom": {"HSE06": -0.002, "DD-PBE0": -0.001, "r²SCAN": -0.001, "PBEsol": 0.001, "PBEsol on the mesh": 0.001}, "spin_in_its_sphere_in_HSE06": {"s": -0.002, "p": -0.001, "d": 0.003}, "isotropic_a_MHz": {"HSE06": -36.6, "DD-PBE0": -32.0, "r²SCAN": -27.8, "PBEsol": -16.5, "PBEsol on the mesh": -16.6}, "axial_b_MHz": {"HSE06": 1.4, "DD-PBE0": 1.36, "r²SCAN": 1.17, "PBEsol": 0.94, "PBEsol on the mesh": 0.81}, "principal_values_in_HSE06_MHz": [-38.6, -37.3, -33.7], "axis_of_b_in_HSE06": "-0.28 0.95 -0.15", "quadrupole_coupling_eQVzz/h_MHz": {"DD-PBE0": -11.0, "PBEsol": -10.8, "PBEsol on the mesh": -10.8}, "η_in_HSE06": 0.15}, {"nucleus": "⁶⁹Ga", "count": 2, "place_Å": "1.59 2.77 0.00", "from_the_nearest_atom_with_the_most_spin_Å": 1.9, "neighbours": "4 N at 1.90 to 1.96 Å", "spin_on_each_atom": {"HSE06": -0.002, "DD-PBE0": -0.002, "r²SCAN": -0.001, "PBEsol": 0.0, "PBEsol on the mesh": 0.0}, "spin_in_its_sphere_in_HSE06": {"s": -0.002, "p": -0.002, "d": 0.003}, "isotropic_a_MHz": {"HSE06": -30.6, "DD-PBE0": -27.3, "r²SCAN": -25.5, "PBEsol": -16.0, "PBEsol on the mesh": -16.5}, "axial_b_MHz": {"HSE06": -0.69, "DD-PBE0": -0.73, "r²SCAN": -0.74, "PBEsol": -0.64, "PBEsol on the mesh": -0.56}, "principal_values_in_HSE06_MHz": [-32.0, -30.6, -29.3], "η_in_HSE06": 0.14}, {"nucleus": "⁶⁹Ga", "count": 2, "place_Å": "1.61 -0.92 -2.57", "from_the_nearest_atom_with_the_most_spin_Å": 1.91, "neighbours": "4 N at 1.91 to 1.96 Å", "spin_on_each_atom": {"HSE06": -0.002, "DD-PBE0": -0.001, "r²SCAN": -0.001, "PBEsol": 0.0, "PBEsol on the mesh": 0.0}, "spin_in_its_sphere_in_HSE06": {"s": -0.002, "p": -0.002, "d": 0.003}, "isotropic_a_MHz": {"HSE06": -29.1, "DD-PBE0": -25.5, "r²SCAN": -23.3, "PBEsol": -15.0, "PBEsol on the mesh": -16.2}, "axial_b_MHz": {"HSE06": -0.66, "DD-PBE0": -0.69, "r²SCAN": -0.72, "PBEsol": -0.61, "PBEsol on the mesh": -0.53}, "principal_values_in_HSE06_MHz": [-30.4, -28.9, -27.9], "axis_of_b_in_HSE06": "-0.55 -0.36 0.76", "η_in_HSE06": 0.18}, {"nucleus": "⁶⁹Ga", "count": 1, "place_Å": "3.19 -5.52 0.00", "from_the_nearest_atom_with_the_most_spin_Å": 4.85, "neighbours": "4 N at 1.94 to 1.95 Å", "spin_on_each_atom": {"HSE06": -0.001, "DD-PBE0": -0.001, "r²SCAN": -0.001, "PBEsol": 0.0, "PBEsol on the mesh": 0.0}, "spin_in_its_sphere_in_HSE06": {"s": -0.001, "p": -0.001, "d": 0.002}, "isotropic_a_MHz": {"HSE06": -26.2, "DD-PBE0": -22.9, "r²SCAN": -20.5, "PBEsol": -12.1, "PBEsol on the mesh": -11.5}, "axial_b_MHz": {"HSE06": 0.88, "DD-PBE0": 0.88, "r²SCAN": 0.81, "PBEsol": 0.65, "PBEsol on the mesh": 0.55}, "principal_values_in_HSE06_MHz": [-27.5, -26.6, -24.4], "axis_of_b_in_HSE06": "-0.34 0.94 -0.10", "quadrupole_coupling_eQVzz/h_MHz": {"HSE06": 2.37, "DD-PBE0": 2.36, "r²SCAN": 2.47, "PBEsol": 2.43, "PBEsol on the mesh": 2.51}, "η_in_HSE06": 0.64}, {"nucleus": "⁶⁹Ga", "count": 2, "place_Å": "-1.60 -2.75 0.00", "from_the_nearest_atom_with_the_most_spin_Å": 3.8, "neighbours": "4 N at 1.91 to 1.96 Å", "spin_on_each_atom": {"HSE06": -0.001, "DD-PBE0": -0.001, "r²SCAN": 0.0, "PBEsol": 0.0, "PBEsol on the mesh": 0.001}, "spin_in_its_sphere_in_HSE06": {"s": -0.001, "d": 0.002}, "isotropic_a_MHz": {"HSE06": -24.7, "DD-PBE0": -21.7, "r²SCAN": -19.7, "PBEsol": -12.8, "PBEsol on the mesh": -13.5}, "axial_b_MHz": {"HSE06": 1.14, "DD-PBE0": 1.14, "r²SCAN": 1.07, "PBEsol": 0.84, "PBEsol on the mesh": 0.62}, "principal_values_in_HSE06_MHz": [-26.2, -25.4, -22.4], "axis_of_b_in_HSE06": "-0.30 0.94 -0.16", "quadrupole_coupling_eQVzz/h_MHz": {"PBEsol": -11.0, "PBEsol on the mesh": -11.0}, "η_in_HSE06": 0.27}, {"nucleus": "¹⁴N", "count": 2, "role": "the one with the most spin in HSE06", "place_Å": "0.01 1.94 -0.66", "neighbours": "3 Ga at 1.90 to 1.91 Å and 1 Mg at 2.05 Å", "spin_on_each_atom": {"HSE06": 0.05, "DD-PBE0": 0.047, "r²SCAN": 0.042, "PBEsol": 0.037, "PBEsol on the mesh": 0.04}, "spin_in_its_sphere_in_HSE06": {"s": 0.001, "p": 0.036}, "isotropic_a_MHz": {"HSE06": 1.47, "DD-PBE0": 1.2, "r²SCAN": 2.22, "PBEsol": 0.73, "PBEsol on the mesh": 0.81}, "core's_part_of_a_in_HSE06_MHz": -2.71, "axial_b_MHz": {"HSE06": 2.66, "DD-PBE0": 2.51, "r²SCAN": 2.13, "PBEsol": 1.49, "PBEsol on the mesh": 1.33}, "principal_values_in_HSE06_MHz": [6.8, -1.2, -1.19], "axis_of_b_in_HSE06": "-0.29 0.95 -0.08", "quadrupole_coupling_eQVzz/h_MHz": {"HSE06": -1.6, "DD-PBE0": -1.63, "r²SCAN": -1.69, "PBEsol": -1.69, "PBEsol on the mesh": -1.67}, "η_in_HSE06": 0.09}, {"nucleus": "¹⁴N", "count": 2, "place_Å": "3.20 -3.69 -0.64", "from_the_nearest_atom_with_the_most_spin_Å": 3.13, "neighbours": "4 Ga at 1.94 to 1.96 Å", "spin_on_each_atom": {"HSE06": 0.027, "DD-PBE0": 0.025, "r²SCAN": 0.023, "PBEsol": 0.02, "PBEsol on the mesh": 0.019}, "spin_in_its_sphere_in_HSE06": {"s": 0.001, "p": 0.021}, "isotropic_a_MHz": {"HSE06": 0.5, "DD-PBE0": 0.41, "r²SCAN": 1.23, "PBEsol": 0.35, "PBEsol on the mesh": 0.34}, "core's_part_of_a_in_HSE06_MHz": -1.54, "axial_b_MHz": {"HSE06": 1.51, "DD-PBE0": 1.45, "r²SCAN": 1.26, "PBEsol": 0.84, "PBEsol on the mesh": 0.65}, "principal_values_in_HSE06_MHz": [3.52, -1.02, -1.01], "axis_of_b_in_HSE06": "-0.51 0.85 0.08", "quadrupole_coupling_eQVzz/h_MHz": {"HSE06": 0.08, "DD-PBE0": 0.06, "r²SCAN": 0.04, "PBEsol": -0.08, "PBEsol on the mesh": -0.1}}], "agreement_between_methods": {"about": "Each is against HSE06. The overlap is 1 − Σ|s − s′|/Σ(|s| + |s′|) over all atoms, and is 1 where their spins are the same. The counts and the mean are over the shells above that have a principal value of 5 MHz or more in HSE06, and the mean is of the changes' sizes, in the principal value whose axis lies nearest to that of HSE06's largest.", "DD-PBE0": {"overlap_of_the_atoms'_spins": 0.98, "shells_with_the_same_sign_of_a": "6 of 6", "same_strongest_shell": true, "mean_change_in_the_largest_principal_value_percent": 11}, "r²SCAN": {"overlap_of_the_atoms'_spins": 0.95, "shells_with_the_same_sign_of_a": "6 of 6", "same_strongest_shell": true, "mean_change_in_the_largest_principal_value_percent": 17}, "PBEsol": {"overlap_of_the_atoms'_spins": 0.9, "shells_with_the_same_sign_of_a": "6 of 6", "same_strongest_shell": true, "mean_change_in_the_largest_principal_value_percent": 48}}, "host_crystal": {"space_group": "P6_3mc", "primitive_cell_Å": ["3.1839 0.0000 0.0000", "-1.5920 2.7574 0.0000", "0.0000 0.0000 5.1846"], "supercell_matrix": [[3, -1, 1], [-2, -3, 2], [1, -2, -2]], "nearest_image_Å": 12.6}, "run_times": ["a rough start in PBEsol or PBEsol+U, an HSE06 relaxation, and the couplings in HSE06 and then in the three other methods, and in PBEsol on a mesh, in VASP (156 atoms): 26,000 s on 32 vCPUs (AMD EPYC)."]}